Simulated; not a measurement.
{"formula": "NbSnBi", "space_group": "Fddd", "property": "relaxed structure and formation energy", "method": {"name": "r²SCAN", "program": "dft", "known_error": "On compounds other than oxides and halides in our tests, it missed measured formation enthalpies by 0.06 eV per atom and volumes by 1.6% on average. Its competing phases and elements may have used any of our builds. Put on one zero, their energies agreed within 0.13 meV per atom in nine of ten, but about one magnetic run in fifty ended in another state."}, "notes": ["A learned potential took the relaxation's first steps, and DFT finished it. No distortion of lower symmetry was looked for, except any that an order of spins or orbitals brings, so the crystal may be unstable against one.", "The values with spin–orbit coupling rest on a further run, with no atom moved. All the others leave it out. In our tests on four compounds of Pb, formation energies lay 0.12 eV per atom below measured enthalpies on average without the coupling, and 0.03 below with it.", "The hull is built from a list of measured and predicted phases of these elements, in the same method. Most of those were relaxed by a learned potential and then loosely by DFT, which in a few left the potential's cell as it was.", "In our tests the cohesive energies of 22 transition metals missed by 0.4 eV per atom on average, and a compound carries its elements' errors in proportion.", "Without spin–orbit coupling, which lowers free atoms of Tl, Pb, Bi and Po, the cohesive energy is too high.", "The states at the Fermi level are averaged over about 0.1 eV.", "The formation energy is relative to bcc Nb, grey Sn and rhombohedral Bi.", "Our list of phases has no other structure of this formula, so none was compared.", "r²SCAN puts grey tin, the reference for Sn, about 0.1 eV per atom too far below white tin, the metal (against the real difference in Mehl et al., arXiv:2010.07168). So a metal's formation energy can be about 0.1 eV too high for each Sn atom, as our fit to measured intermetallics also finds, with a wide scatter. That changes its energy above the hull only where elemental Sn is a competing phase."], "structure": {"origin_choice": 2, "cell": {"a": 5.71, "b": 10.049, "c": 19.612}, "sites": [["Nb", "16g", 0.125, 0.125, 0.2519], ["Sn", "16f", 0.125, 0.2922, 0.125], ["Bi", "16g", 0.125, 0.125, 0.5482]], "relaxed_in": "r²SCAN", "before_relaxation": {"source": "a calculated one from the Alexandria database", "space_group": "Fddd", "origin_choice": 2, "cell": {"a": 5.742, "b": 10.078, "c": 19.723}, "sites": [["Nb", "16g", 0.125, 0.125, 0.2518], ["Sn", "16f", 0.125, 0.2928, 0.125], ["Bi", "16g", 0.125, 0.125, 0.5481]]}}, "values": {"formation_energy_eV_per_atom": -0.056, "energy_above_hull_meV_per_atom": 56, "cohesive_energy_eV_per_atom": 4.05, "band_gap_eV": 0.0, "states_at_fermi_level_per_eV_per_atom": 0.39, "unenhanced_sommerfeld_coefficient_mJ_per_K2_per_mol_of_atoms": 0.92, "density_g_per_cm3": 9.93, "volume_Å3_per_atom": 23.44, "magnetic_order": "none", "formation_energy_with_spin_orbit_eV_per_atom": -0.02, "band_gap_with_spin_orbit_eV": 0.0, "states_at_fermi_level_with_spin_orbit_per_eV_per_atom": 0.41, "dimensions_of_bonding": 3, "is_polar": false, "nearest_neighbours_Å": {"Nb–Nb": 2.89, "Nb–Sn": 2.93, "Bi–Bi": 3.01}, "neighbours": {"Nb": "2 Nb at 2.89 Å, 4 Sn (2 at 2.93 and 2 at 3.00 Å) and 4 Bi (2 at 3.02 and 2 at 3.03 Å)", "Sn": "4 Nb (2 at 2.93 and 2 at 3.00 Å), 3 Sn (2 at 3.30 and 1 at 3.36 Å) and 8 Bi (4 at 3.64, 2 at 3.67 and 2 at 3.78 Å)", "Bi": "3 Bi (1 at 3.01 and 2 at 3.45 Å), 4 Nb (2 at 3.02 and 2 at 3.03 Å) and 8 Sn (4 at 3.64, 2 at 3.67 and 2 at 3.78 Å)"}, "lowest_mixture_of_other_formulas": [{"formula": "Nb6Sn5", "space_group": "Immm", "share_of_atoms": 0.524, "formation_energy_eV_per_atom": -0.183, "structure_is_from": "the Materials Project"}, {"formula": "Bi", "share_of_atoms": 0.333}, {"formula": "NbSn2", "space_group": "Fddd", "share_of_atoms": 0.143, "formation_energy_eV_per_atom": -0.114, "structure_is_from": "the Materials Project"}], "energy_above_that_mixture_meV_per_atom": 56}, "notes_on_the_results": {"notes": ["No lower state came from starting with parallel or opposed spins."]}, "run_times": {"relaxation_and_ground_state": ["The learned potential PET-MAD, first guess at the structure, which DFT may not use (12 atoms): 12 s on 4 vCPUs (AMD EPYC).", "r²SCAN single point, 7 runs (12 atoms): from 12 s (120 k-points, light settings) to 39 s (120 k-points, spin-polarised, light settings) on 4 vCPUs (AMD EPYC), summing to 3.0 min.", "r²SCAN single point, 4 runs: from 9 s (12 atoms, 320 k-points) to 23 s (24 atoms, 60 k-points, spin-polarised, light settings) on 16 vCPUs (AMD EPYC), summing to 59 s.", "r²SCAN relaxation (12 atoms, 160 k-points, 6 steps): 18 s on 16 vCPUs (AMD EPYC).", "r²SCAN single point with band energies (12 atoms, 160 k-points, bands at 147 k-points): 18 s on 16 vCPUs (AMD EPYC).", "r²SCAN single point with density of states (12 atoms, 75 k-points, 600-point k-mesh for the density of states): 10 s on 16 vCPUs (AMD EPYC).", "r²SCAN+SOC single point with density of states (12 atoms, 75 k-points, 600-point k-mesh for the density of states): 21 s on 16 vCPUs (AMD EPYC).", "Together these used 46 vCPU-minutes."]}}